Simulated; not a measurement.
{"formula": "C12H8AgN3O3S", "space_group": "P-1", "property": "orbital make-up of the electronic states", "method": {"name": "r²SCAN+rVV10, with Löwdin's projections of the states", "program": "our DFT code", "known_error": "In our tests on 61 crystals, our DFT code and VASP agreed within 0.05 eV on a centre and 1 point on a share nine times in ten, but another choice of orbitals often changes a share by 10 to 60% of itself, and typically moves a centre by 0.1 eV, or by 0.3 for an early metal's d and 0.7 for a metal's p."}, "notes": ["Our DFT code projects the states on free atoms' orbitals, made orthogonal by Löwdin's method, and our own script averages over energy, so counts and shares are approximate.", "A shell's centre is the mean energy of the middle 80% of its filled states, over all its element's atoms, and its marks are the means around their 10% and 90% points. Its count includes its share of the bonds, so a formally empty shell has one too.", "Energies are from the valence-band top, and states are counted down to −12 eV. A shell may have gaps between its marks, so its centre is a mean and needn't be a level. Weight in a distant band can pull a mark far out, and the centre too.", "The shares of the highest filled and the lowest empty state are means over any states that are degenerate with them. Those within 0.3 eV can differ, since a flatter band nearby can outweigh that state.", "The rest of the states lies in shells that aren't named, such as most elements' outer s, or in no orbital, as between the atoms. Most metals' empty p shells aren't projected on, so their neighbours' counts and shares take in part of that weight.", "The remaining notes are on the crystal's structure and ground state.", "r²SCAN+rVV10 puts Cu's and Ag's filled d levels too high, so such a compound's gap is typically 0.6 to 1.1 eV too narrow, and can close."], "caution": "Some of these results are doubtful; see the notes after them.", "structure": {"cell": {"a": 8.37, "b": 8.78, "c": 9.362, "alpha": 102.97, "beta": 113.65, "gamma": 101.59}, "sites": [["Ag", "2i", 0.17, 0.3468, 0.3688], ["C", "2i", 0.0653, 0.8172, 0.0141], ["C", "2i", 0.1073, 0.8194, 0.1764], ["C", "2i", 0.1759, 0.3935, 0.0445], ["C", "2i", 0.181, 0.9348, 0.9884], ["C", "2i", 0.2605, 0.9387, 0.3144], ["C", "2i", 0.3198, 0.2205, 0.6667], ["C", "2i", 0.3325, 0.0538, 0.126], ["C", "2i", 0.3517, 0.5275, 0.1399], ["C", "2i", 0.3711, 0.0567, 0.2872], ["C", "2i", 0.3982, 0.6524, 0.0792], ["C", "2i", 0.4366, 0.2199, 0.8214], ["C", "2i", 0.4809, 0.5333, 0.2941], ["O", "2i", 0.1079, 0.8182, 0.5679], ["O", "2i", 0.1432, 0.6201, 0.6691], ["O", "2i", 0.2487, 0.6566, 0.4969], ["N", "2i", 0.0945, 0.3054, 0.1077], ["N", "2i", 0.1671, 0.6985, 0.5785], ["N", "2i", 0.3592, 0.3435, 0.6112], ["H", "2i", 0.1484, 0.9306, 0.8625], ["H", "2i", 0.1899, 0.1219, 0.5858], ["H", "2i", 0.2893, 0.9379, 0.4375], ["H", "2i", 0.3048, 0.6509, 0.9578], ["H", "2i", 0.4237, 0.1487, 0.111], ["H", "2i", 0.3975, 0.1179, 0.8605], ["H", "2i", 0.4569, 0.4337, 0.3417], ["H", "2i", 0.4905, 0.1524, 0.3918], ["S", "2i", 0.0588, 0.3379, 0.83]], "relaxed_in": "r²SCAN+rVV10", "starting_structure": "a measured one from the Crystallography Open Database"}, "values": {"filled_shells": {"Ag 4d": {"electrons_per_atom": 9.8, "centre_eV": -1.82, "lower_mark_eV": -3.6, "upper_mark_eV": -0.5}, "C 2p": {"electrons_per_atom": 2.7, "centre_eV": -5.41, "lower_mark_eV": -9.8, "upper_mark_eV": -1.6}, "O 2p": {"electrons_per_atom": 4.5, "centre_eV": -3.57, "lower_mark_eV": -8.6, "upper_mark_eV": -0.7}, "N 2p": {"electrons_per_atom": 2.9, "centre_eV": -5.76, "lower_mark_eV": -9.2, "upper_mark_eV": -1.8}, "H 1s": {"electrons_per_atom": 0.7, "centre_eV": -6.38, "lower_mark_eV": -10.2, "upper_mark_eV": -3.7}, "S 3p": {"electrons_per_atom": 3.7, "centre_eV": -3.99, "lower_mark_eV": -8.1, "upper_mark_eV": -1.0}}, "shares_within_0.3_eV_of_the_valence_band_top_percent": {"Ag 4d": 42, "O 2p": 27, "N 2p": 12, "C 2p": 8, "S 3p": 2, "H 1s": 1, "the rest": 9}, "shares_within_0.3_eV_of_the_conduction_band_bottom_percent": {"C 2p": 72, "N 2p": 15, "S 3p": 7, "Ag 4d": 1, "the rest": 4}, "shares_of_the_highest_filled_state_percent": {"Ag 4d": 45, "O 2p": 16, "N 2p": 15, "C 2p": 10, "S 3p": 2, "H 1s": 1, "the rest": 10}, "shares_of_the_lowest_empty_state_percent": {"C 2p": 72, "N 2p": 16, "S 3p": 6, "Ag 4d": 1, "the rest": 4}}, "ground_state": {"method": "r²SCAN+rVV10", "program": "our DFT code", "energy_above_hull_meV_per_atom": 382, "magnetic_order": "none"}, "notes_on_the_results": {"notes": ["What a shell has below the lowest energy that is counted, as in the 2s bands of N, O and F, is left out, so its count can be short. That limit may run through a band here, so the marks and centres of H 1s may depend on it.", "The remaining notes are on the crystal's structure and ground state.", "Its volume ends 5% smaller than in the measured structure from which it began. The calculation leaves out thermal and zero-point expansion."]}, "run_times": {"this_property": ["Our DFT code, r²SCAN+rVV10 single point with density of states (56 atoms, 36 k-points, 392-point k-mesh for the density of states): 2.3 min on 16 vCPUs (AMD EPYC)."]}}